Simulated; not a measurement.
{"formula": "MgNiZn3", "space_group": "P1", "property": "electric field gradients and quadrupole couplings", "method": {"name": "r²SCAN", "program": "our DFT code", "known_error": "In our tests on 74 crystals, 83 quadrupole couplings of various elements lay typically 10% from the measured ones, and within 25% four times in five, though small ones can be far off."}, "notes": ["The gradients are for atoms at rest. Vzz is the tensor's principal value of largest size. A coupling is the size of eQVzz/h, for the isotope's tabulated quadrupole moment Q (Stone, IAEA, INDC(NDS)-0833, 2021). A site's number counts its element's sites in the structure's order."], "caution": "Some of these results are doubtful; see the notes after them.", "values": {"sites": {"Mg1": {"Vzz_1e21_V_per_m2": -1.05, "asymmetry": 0.58, "isotope": "25Mg", "quadrupole_coupling_size_MHz": 5.07, "highest_NQR_line_MHz": 1.44}, "Mg2": {"Vzz_1e21_V_per_m2": 0.91, "asymmetry": 0.76, "isotope": "25Mg", "quadrupole_coupling_size_MHz": 4.38, "highest_NQR_line_MHz": 1.21}, "Ni1": {"Vzz_1e21_V_per_m2": -1.2, "asymmetry": 0.7, "isotope": "61Ni", "quadrupole_coupling_size_MHz": 4.71, "highest_NQR_line_MHz": 2.54}, "Ni2": {"Vzz_1e21_V_per_m2": 1.99, "asymmetry": 0.73, "isotope": "61Ni", "quadrupole_coupling_size_MHz": 7.81, "highest_NQR_line_MHz": 4.24}, "Zn1": {"Vzz_1e21_V_per_m2": 6.0, "asymmetry": 0.43, "Vzz_axis": "at 84° to its shortest bond (to Zn)", "isotope": "67Zn", "quadrupole_coupling_size_MHz": 17.7, "highest_NQR_line_MHz": 5.14}, "Zn2": {"Vzz_1e21_V_per_m2": 3.56, "asymmetry": 0.24, "Vzz_axis": "at 78° to its shortest bond (to Zn)", "isotope": "67Zn", "quadrupole_coupling_size_MHz": 10.5, "highest_NQR_line_MHz": 3.12}, "Zn3": {"Vzz_1e21_V_per_m2": -4.76, "asymmetry": 0.63, "Vzz_axis": "at 21° to its shortest bond (to Ni)", "isotope": "67Zn", "quadrupole_coupling_size_MHz": 14.1, "highest_NQR_line_MHz": 3.95}, "Zn4": {"Vzz_1e21_V_per_m2": -2.7, "asymmetry": 0.7, "Vzz_axis": "at 45° to its shortest bond (to Zn)", "isotope": "67Zn", "quadrupole_coupling_size_MHz": 7.96, "highest_NQR_line_MHz": 2.21}, "Zn5": {"Vzz_1e21_V_per_m2": 4.45, "asymmetry": 0.3, "Vzz_axis": "along b", "isotope": "67Zn", "quadrupole_coupling_size_MHz": 13.1, "highest_NQR_line_MHz": 3.87}, "Zn6": {"Vzz_1e21_V_per_m2": 5.71, "asymmetry": 0.76, "Vzz_axis": "at 86° to its shortest bond (to Ni)", "isotope": "67Zn", "quadrupole_coupling_size_MHz": 16.9, "highest_NQR_line_MHz": 4.64}}}, "structure": {"cell": {"a": 4.934, "b": 4.985, "c": 6.227, "alpha": 73.27, "beta": 75.95, "gamma": 88.13}, "sites": [["Mg", "1a", 0, 0, 0], ["Mg", "1a", 0.3925, 0.8847, 0.3634], ["Ni", "1a", 0.051, 0.593, 0.7981], ["Ni", "1a", 0.8766, 0.097, 0.5131], ["Zn", "1a", 0.2021, 0.4276, 0.1607], ["Zn", "1a", 0.3117, 0.2982, 0.5627], ["Zn", "1a", 0.5271, 0.7962, 0.824], ["Zn", "1a", 0.5796, 0.2852, 0.8512], ["Zn", "1a", 0.702, 0.4303, 0.1821], ["Zn", "1a", 0.8635, 0.6207, 0.473]], "relaxed_in": "r²SCAN", "starting_structure": "a calculated one from the Alexandria database"}, "ground_state": {"method": "r²SCAN", "program": "our DFT code", "energy_above_hull_meV_per_atom": 70, "magnetic_order": "none"}, "notes_on_the_results": {"notes": ["The gradient at Ni1 and Ni2 is less sure than the known error says. In our repeats of gradients over 0.3 × 10²¹ V/m² that passed our other checks, our DFT code's and VASP's sizes differed by over a quarter at 17 of 48 sites of Ni and 12 of 44 of Ir, against 4% of all others.", "At Mg1, Mg2, Ni1 and Ni2, a coarser mesh of k-points may change the gradient by up to a quarter, or by 0.04 × 10²¹ V/m² where it is small."]}, "run_times": {"this_property": ["Our DFT code, r²SCAN single point with electric field gradients, 2 runs (10 atoms): 2.1 min (1,386 k-points) and 3.6 min (3,024 k-points) on 16 vCPUs (AMD EPYC)."]}}